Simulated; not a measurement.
{"formula": "Na3Mn2SbS6", "space_group": "C2/m", "property": "refractive index and optical absorption", "method": {"name": "r²SCAN by independent particles, moved to HSE06's gap, without excitons, local fields, phonons or spin–orbit coupling", "program": "dft", "known_error": "We have no test on magnets, and in our tests on 54 other crystals with direct gaps over 1.2 eV, it missed the refractive index measured below the gap by 3% on average."}, "notes": ["HSE06 can hold up moments and open a false gap in a compound that is really a metal, as many with one d electron or a mixed valence are.", "The onsets share the error of HSE06's gap. In our tests on eight chalcogenides of divalent manganese, HSE06 missed the measured gap by 0.3 eV on average, and was about 1 eV too narrow in the one oxide.", "Coordinates of k are in the reciprocal axes of the conventional cell.", "The remaining notes are on the crystal's structure and ground state.", "r²SCAN can choose the wrong magnetic order, or give one to a crystal that really has none."], "caution": "Some of these results are doubtful; see the notes after them.", "structure": {"cell": {"a": 6.5, "b": 11.247, "c": 6.923, "beta": 108.3}, "sites": [["Na", "2a", 0, 0, 0], ["Na", "4g", 0, 0.3339, 0], ["Mn", "4h", 0, 0.1667, 0.5], ["Sb", "2d", 0, 0.5, 0.5], ["S", "4i", 0.2475, 0, 0.7125], ["S", "8j", 0.233, 0.338, 0.715]], "relaxed_in": "r²SCAN", "starting_structure": "a calculated one from the Alexandria database"}, "values": {"refractive_index_at_long_wavelengths": 2.58, "electronic_permittivity": 6.68, "refractive_index_at_589_nm": 1.98, "refractive_index_at_589_nm_by_polarisation": {"at 6° from a": 1.81, "along b": 1.84, "nearly perpendicular to the ab plane": 2.27}, "birefringence_at_long_wavelengths": 0.41, "birefringence_at_589_nm": 0.465, "abbe_number": null, "onset_of_direct_absorption_at_1_per_μm_eV": 1.28, "onset_above_band_gap_eV": 0.09, "onset_of_direct_absorption_at_10_per_μm_eV": 1.49, "direct_absorption_at_589_nm_per_μm": 1.5, "efficiency_of_an_ideal_solar_cell_0.5_μm_thick_by_direct_absorption_percent": 25.1}, "ground_state": {"method": "r²SCAN", "program": "dft", "energy_above_hull_meV_per_atom": 39, "magnetic_order": "antiferromagnetic"}, "notes_on_the_results": {"notes": ["Every transition is moved up by 0.83 eV, which makes the least direct gap 1.28 eV, as in HSE06. The band gap in HSE06 is 1.19 eV, and without phonons nothing is absorbed between the two.", "The transition across r²SCAN's least direct gap, at a point near k = (0.36, 1, −0.38), is weak: its Kane energy 2|p|²/m is 0.10 eV, as a mean over polarisations. No transition at that point up to 3.0 eV higher has a mean Kane energy of 1 eV.", "Some polarisation reaches 1 per μm at 1.28 eV, and at 1.51 eV all of them do, a spread of 0.23 eV. The first polarisation lies at 3° from a and the last nearly perpendicular to the ab plane, 83° apart.", "Up to 8 eV, the mean ε₂, smoothed by 0.1 eV, has 6 peaks, of which the lowest in energy and the most prominent are 4.7 at 1.6 eV, 2.2 at 2.9 eV, 4.1 at 4.6 eV and 13 at 6.7 eV.", "Light of 589 nm lies above the direct gap, so the index there is the real part of a complex one, which we haven't tested and which can change fast with the wavelength. The mean index rises by 0.5852 from 656 to 486 nm, for an Abbe number of 1.7, which doesn't count, since the crystal absorbs at or near those wavelengths.", "Sunlight (AM1.5G) offers 40.4 mA/cm² above the band gap of 1.19 eV, of which a film 500 nm thick on a mirror, with no reflection at its front, absorbs 30.6 by direct transitions. With only the radiative loss of a perfect absorber with that gap, a film's efficiency would be 25.1%. That is as uncertain as the absorption near the edge.", "The shift exceeds the gap that it corrects, so the strength of the absorption near the edge is uncertain. Where that absorption is strong, the index is uncertain too, even at long wavelengths. In a magnet one shift for all transitions is crude, and those within an ion's own shell, which colour many such crystals, are missing. If p, d or f levels of Sb form a band edge, spin–orbit coupling mixes them, which can brighten a weak or forbidden transition, though not one that parity forbids, and can shrink the spread between polarisations.", "The remaining notes are on the crystal's structure and ground state.", "Without a U, the gap in r²SCAN of a compound with moments on an open d shell can be several times too narrow."]}, "run_times": {"this_property": ["HSE06 single point with band energies (12 atoms, 30 k-points, bands at 8 k-points, spin-polarised): 59 s on 16 vCPUs (Intel Xeon).", "r²SCAN single point with independent-particle optics (12 atoms, 180 k-points, 111 bands, k·p interpolation between the k-points, spin-polarised): 92 s on 16 vCPUs (Intel Xeon).", "r²SCAN single point with independent-particle optics (12 atoms, 180 k-points, 1 k-point for the optics, 25 empty bands, spin-polarised): 2.3 min on 16 vCPUs (Intel Xeon).", "Together these used 78 vCPU-minutes."]}}